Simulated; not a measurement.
{"formula": "CeThS4", "space_group": "P4/mmm", "property": "band gap", "method": {"name": "HSE06, without phonons or spin–orbit coupling, but for the values that name the coupling", "program": "dft", "known_error": "In our three tests on gaps that end in an empty f level, HSE06 without spin–orbit coupling lay 0 to 1.1 eV above the measured optical gap."}, "notes": ["The change that spin–orbit coupling makes to the gap is from HSE06 made self-consistent with it.", "The remaining notes are on the crystal's structure and ground state.", "r²SCAN leaves the 4f electron of trivalent Ce at the Fermi level, which can make an insulator a metal. A partly filled 4f shell has several states in r²SCAN, and a calculation can end in one that is up to 0.1 eV per atom above the lowest."], "caution": "The crystal's structure or ground state is in some doubt; see the notes after the results.", "structure": {"cell": {"a": 4.685, "c": 6.619}, "sites": [["Ce", "1a", 0, 0, 0], ["Th", "1d", 0.5, 0.5, 0.5], ["S", "4i", 0, 0.5, 0.247]], "relaxed_in": "r²SCAN", "starting_structure": "a calculated one from the Alexandria database"}, "values": {"band_gap_eV": 1.61, "gap_type": "indirect", "valence_top_at": "X", "conduction_bottom_at": "R", "least_direct_gap_eV": 1.81, "least_direct_gap_at": "X", "band_gap_with_spin_orbit_eV": 1.56, "least_direct_gap_with_spin_orbit_eV": 1.68}, "ground_state": {"method": "r²SCAN", "program": "dft", "energy_above_hull_meV_per_atom": 28, "band_gap_eV": 0.89, "band_gap_with_spin_orbit_eV": 0.8, "magnetic_order": "none"}, "notes_on_the_results": {"notes": ["The remaining notes are on the crystal's structure and ground state.", "Its Ce comes out tetravalent, with no moment, which is doubtful in a compound without N, O, F or Cl: in our tests Ce was trivalent in all 30 such compounds that had a gap and a measured structure, though most of their formulas ask for that. So the real crystal, if it exists, may have moments on Ce, and then a narrower gap or none, whatever the method's usual error."]}, "run_times": {"this_property": ["HSE06 single point with band energies (6 atoms, 108 k-points, bands at 5 k-points): 66 s on 16 vCPUs (AMD EPYC).", "HSE06 single point (6 atoms, 32 k-points): 14 s on 16 vCPUs (AMD EPYC).", "HSE06+SOC single point (6 atoms, 32 k-points): 76 s on 16 vCPUs (AMD EPYC).", "Together these used 42 vCPU-minutes."]}}